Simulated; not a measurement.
{"formula": "ScFeZn4", "space_group": "F-43m", "property": "magnetocrystalline anisotropy and orbital moments", "method": {"name": "r²SCAN with spin–orbit coupling, in the projected form, by second variation, summed by tetrahedra", "program": "dft", "known_error": "On 20 ferromagnetic metals in our tests, given their measured structures and orders, it had the measured easy direction for 16 and the anisotropy constant within a factor of two for 10, but another order can reverse its sign. r²SCAN has no unique form for spins that can tilt. On 60 random magnets with small cells, in the DFT code but with smearing, older PAW data and coarser k-meshes, the spin–orbit part in its multicollinear form, which we trust less, differed from the projected form's by a median of 21%, and had the other sign for 6. In the projected form, second variation came within 10% of self-consistent runs for 56 of the 58 of those that had both."}, "notes": ["In the calculated order, spins are opposed in half of the Fe–Fe pairs at 5.00 Å and in all at 7.07 Å. The real crystal's pattern can be another.", "The anisotropy is for 0 K, and includes the dipolar energy. We haven't tested the orbital moments against measurements.", "The remaining notes are on the crystal's structure and ground state.", "r²SCAN puts the magnetic metals Cr, Fe and Co too low in energy beside many of their compounds, so one that has been made can seem unstable, most of all where that element is among its competing phases.", "r²SCAN can give a metal moments that are too large, or that the real one lacks, and can choose the wrong order."], "caution": "The crystal's structure or ground state is in some doubt; see the notes after the results.", "structure": {"cell": {"a": 7.074}, "sites": [["Sc", "4a", 0, 0, 0], ["Fe", "4c", 0.25, 0.25, 0.25], ["Zn", "16e", 0.6245, 0.6245, 0.6245]], "relaxed_in": "r²SCAN", "starting_structure": "a calculated one from the Alexandria database"}, "values": {"anisotropy_constant_MJ_per_m3": 0.46, "anisotropy_energy_meV_per_magnetic_atom": 0.26, "easy_axis": "[1 −1 1]", "direction_is_clear_of_the_k_point_error": true, "orbital_moments_μB": {"spins along [1 −1 1]": {"Sc": -0.008, "Fe": 0.07}, "spins along [110]": {"Sc": -0.001, "Fe": 0.064}}}, "ground_state": {"method": "r²SCAN", "program": "dft", "energy_above_hull_meV_per_atom": 102, "magnetic_order": "antiferromagnetic", "kind_of_order_is_decided_in_this_method": false}, "notes_on_the_results": {"notes": ["Spin–orbit coupling is added to the collinear state by second variation. In r²SCAN the spin moments within atomic spheres are Sc ±0.18, Fe ±2.82, Zn 0.00 μB.", "The easy axis is [1 −1 1]. Spins at right angles to it, along [110], cost 0.256 meV per magnetic atom more, so K = 0.46 MJ/m³, to within about 0.01 from the k-points and how they are summed. The order has less symmetry than the crystal, and this is for the domain whose spins are reversed by the shortest step along [101] and kept by that along [011].", "In meV per magnetic atom, the energy along [110] less that along [1 −1 1] is made of +0.254 from spin–orbit coupling in second variation with smearing, +0.012 from removing the smearing and −0.010 from the dipolar fields between the atoms (without a sample's shape). Half the change in each element's spin–orbit energy is Sc +0.007, Fe +0.226, Zn +0.019. That splits what two elements cause together equally between them, and would add up to the first part if second order were exact.", "Orbital moments are means over a site's atoms, projected on orthogonalised (Löwdin) atomic orbitals, in second variation, and positive where parallel to the atom's spin.", "The dipolar part is summed over the spin density of the run without spin–orbit coupling. It leaves out each atom's field on itself, taking an atom to be all the points that lie nearest to it.", "In its projected form, r²SCAN sees the spin density only along the direction that is being tested, so a tilt of the spins away from that direction has no exchange field.", "The finest k-mesh has 2,048 points. The directions' energies are summed on it by tetrahedra, which have no smearing but converge more slowly with the k-mesh. The density, the spin and orbital moments and the elements' shares have a Gaussian smearing of 0.1 eV. The PAW data and the cutoff, of 561 eV, are the defaults of the DFT code.", "The remaining notes are on the crystal's structure and ground state.", "The magnetic order is undecided, since the lowest states are too close to rank with confidence."]}, "run_times": {"this_property": ["r²SCAN single point (12 atoms, 256 k-points, spin-polarised): 32 s on 4 vCPUs (Intel Xeon).", "NumPy and SciPy, dipolar sum over the spin density: 6 s on 4 vCPUs (Intel Xeon).", "r²SCAN single point with force-theorem magnetic anisotropy, continued from the converged state (12 atoms, 256 k-points, 2,048-point k-mesh for the non-self-consistent bands, spin-polarised): 7.8 min on 4 vCPUs (Intel Xeon).", "Together these used 34 vCPU-minutes."]}}